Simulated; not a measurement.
{"formula": "PtHg", "space_group": "P4/mmm", "property": "sound speeds, the Debye temperature, and rough estimates of the thermal conductivity", "method": {"name": "Christoffel's equation for sound, starting from the crystal as relaxed in r²SCAN+rVV10", "program": "dft", "run_in": "r²SCAN+rVV10", "by_quantity": ["Debye temperature, longitudinal speed of sound, transverse speed of sound: r²SCAN+rVV10, from the elastic constants"], "in_general": "The elastic constants, from strained cells in the ground state's own method, give the speeds and the Debye temperature. Cahill's model gives the conductivity of a glass, and Slack's formula a rough one for the crystal, with no scattering calculated and the anharmonicity guessed from Poisson's ratio. In our test on 51 measured crystals, with r²SCAN's elastic constants, Slack's was typically off by a factor of 2.6, either way. The ground state's own program gives the stresses. Our own scripts fit the elastic constants to them, and apply the published formulas."}, "values": {"longitudinal_sound_speed_of_a_polycrystal_in_km/s": 3.48, "shear_sound_speed_of_a_polycrystal_in_km/s": 1.46, "Debye_mean_of_the_sound_speeds_in_km/s": 1.64, "highest_sound_speed_in_any_direction_in_km/s": 3.61, "lowest_sound_speed_in_any_direction_in_km/s": 1.21, "acoustic_impedance_of_a_polycrystal_in_MRayl": 66.0, "Debye_temperature_from_the_elastic_constants_in_K": 189, "least_lattice_thermal_conductivity_at_300_K_by_Cahill's_model_in_W/(m_K)": 0.51, "lattice_thermal_conductivity_at_300_K_by_Slack's_formula_in_W/(m_K)": null}, "structure": {"cell": {"a": 2.985, "c": 3.886}, "sites": [["Pt", "1a", 0, 0, 0], ["Hg", "1d", 0.5, 0.5, 0.5]], "relaxed_in": "r²SCAN+rVV10", "starting_structure": "a measured one from the Crystallography Open Database"}, "notes_on_the_results": {"notes": ["Sound, from the elastic constants by the DFT code's r²SCAN+rVV10: in a polycrystal 3.48 km/s lengthwise and 1.46 in shear, from a bulk modulus of 176 GPa, a shear modulus of 40.4 GPa and a density of 18.98 g/cm³. Its acoustic impedance is 66.0 MRayl.", "The three waves' speeds in km/s are 3.61, 1.53 and 1.21 along a; 3.41, 1.53 and 1.53 along c. Over all directions they range from 1.21 to 3.61.", "Debye temperature: 189 K, from a mean speed of 1.64 km/s, which is over the single crystal's directions and weights the slowest waves most.", "Cahill's model gives 0.51 W/(m K) at 300 K for the conductivity that its lattice would have as a glass, which is roughly the least that it could have.", "In r²SCAN+rVV10 it is a metal, whose electrons carry and scatter heat, so Slack's estimate is left out."]}, "run_times": {"this_calculation": ["r²SCAN+rVV10 relaxation in a fixed cell for the elastic constants, 4 runs (2 atoms, 15,309 k-points, 1 step): 15 to 31 s each on 16 vCPUs, summing to 90 s."]}}